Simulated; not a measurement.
{"formula": "Ba4Ge3S9Cl2", "space_group": "P6_3", "property": "relaxed structure and ground state", "method": {"name": "PBEsol", "program": "VASP 6.6.1", "in_general": "The crystal is relaxed with density functional theory in VASP, a plane-wave PAW code, using PBEsol, a GGA functional, with spin. DFT starts from a learned potential's guess (PET-MAD or PET-OMat) where that lies near the starting structure, and from the starting structure too where the guess goes far. A few collinear magnetic orders are tried wherever a moment survives, and the relaxation keeps the starting symmetry unless such an order lowers it. All this is at 0 K, for perfectly ordered crystals, without zero-point energy, spin–orbit coupling, a Hubbard U or long-range dispersion forces. VASP gives the energies, forces and stresses, and our own optimiser moves the atoms and the cell, with the stress corrected for the finite cutoff."}, "values": {"volume_Å3_per_atom": 27.35, "density_g_per_cm3": 3.8, "formation_energy_eV_per_atom": -1.421, "band_gap_eV": 2.51, "least_direct_gap_eV": 2.56, "magnetic_order": "none"}, "structure": {"cell": {"a": 9.738, "c": 11.987}, "sites": [["Ba", "2b", "1/3", "2/3", 0], ["Ba", "6c", 0.0758, 0.329, 0.6834], ["Ge", "6c", 0.1133, 0.4456, 0.35], ["S", "6c", 0.073, 0.7533, 0.9401], ["S", "6c", 0.0824, 0.4217, 0.1698], ["S", "6c", 0.1134, 0.6653, 0.4137], ["Cl", "2a", 0, 0, 0.2218], ["Cl", "2b", "1/3", "2/3", 0.7418]], "relaxed_in": "PBEsol", "starting_structure": "a measured one from the Crystallography Open Database", "before_relaxation": {"space_group": "P6_3", "cell": {"a": 9.82, "c": 12.054}, "sites": [["Ba", "2b", "1/3", "2/3", 0], ["Ba", "6c", 0.0785, 0.329, 0.6831], ["Ge", "6c", 0.1159, 0.4481, 0.3511], ["S", "6c", 0.0699, 0.7499, 0.9385], ["S", "6c", 0.0866, 0.4256, 0.173], ["S", "6c", 0.1166, 0.6652, 0.4149], ["Cl", "2a", 0, 0, 0.2071], ["Cl", "2b", "1/3", "2/3", 0.7396]]}}, "measured": ["Measured at an unlisted temperature: a = 9.820 Å and c = 12.054 Å (Liu et al., Dalton Transactions, 2017; COD 7041862). The relaxed volume is 2.2% smaller. In the measured cell, the relaxed fractional coordinates put every atom within 0.18 Å of its measured place."], "notes_on_the_results": {"notes": ["Relaxed Ba₄Ge₃S₉Cl₂: space group P6_3, 36 atoms in the primitive cell, 27.35 Å³ per atom, 3.80 g/cm³", "Neighbours: Ba1 has 1 Cl at 3.10 Å and 6 S (3 at 3.13 and 3 at 3.16 Å) [3 more S at 4.05 Å]. Ba2 has 2 Cl at 2.94 and 3.06 Å and 7 S at 3.18 to 3.90 Å [1 more S at 4.48 Å]. Ge has 4 S at 2.17 to 2.28 Å [GeS₄ tetrahedron, angles 102 to 114°]. S1 has 1 Ge at 2.17 Å and 3 Ba (1 at 3.13, 1 at 3.18 and 1 at 3.52 Å). S2 has 1 Ge at 2.18 Å and 4 Ba at 3.16 to 3.52 Å. S3 has 2 Ge at 2.27 and 2.28 Å (110° apart) and 2 Ba at 3.33 and 3.90 Å. Cl1 has 3 Ba at 2.94 Å. Cl2 has 4 Ba (3 at 3.06 and 1 at 3.10 Å). The shortest Ge–Ge distance is 3.72 Å and Ba–Ge 3.98 Å.", "Formation energy: −1.421 eV per atom, from bcc Ba (space group Im-3m), Ge (space group Fd-3m), orthorhombic S₈ (space group Fddd) and Cl₂ molecules.", "Magnetism: no moments survive from a start with parallel spins.", "Band gap (PBEsol): 2.51 eV, indirect, from M to Γ. The least direct gap is 2.56 eV, at Γ."]}, "run_times": {"this_calculation": ["The learned potential PET-MAD, first guess at the structure, which DFT may not use (36 atoms): 14 s on 4 vCPUs (AMD EPYC).", "VASP, PBEsol single point, 2 runs (36 atoms): 3.0 min (3×3×3 k-mesh) and 3.0 min (2×2×2 k-mesh, spin-polarised, light settings) on 32 vCPUs.", "The learned potential PET-OMat, finite-difference Hessian to precondition DFT's relaxation (36 atoms): 12 s on 4 vCPUs (AMD EPYC).", "VASP, PBEsol relaxation (36 atoms, 2×2×2 k-mesh, 4 steps): 7.7 min on 32 vCPUs (AMD EPYC).", "VASP, PBEsol single point with band energies (36 atoms, 18 k-points, bands at 61 k-points): 17 min on 32 vCPUs (AMD EPYC).", "Together these used 16 vCPU-hours."]}}